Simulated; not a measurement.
{"material": "amorphous SiO₂/largely crystalline HfO₂ with an oxide layer of 50% Ba and 50% Po", "family": "dipole layers between amorphous silica and largely crystalline hafnia", "design": {"dopant": "Ba", "codopant": "Po", "share": 50}, "added_cations_1e14_per_cm2": {"Ba": 3.63, "Po": 3.63}, "method": "Learned potentials made this structure. NEP89 quenched the two films, and PET-MAD relaxed them, and then, with every mass set to 25 u, melted the middle of the stack at 5000 K, held it at 3200 K for 4.5 ps, cooled it to 1400 K in 9 ps and then to 100 K, and relaxed it. r²SCAN at 500 eV (PAW, Γ point, dipole correction) then relaxed it for up to 12 steps, towards 0.12 eV/Å. Atoms tagged 0 stayed where the potentials put them, and those tagged 2 moved as one body. The undoped stacks' and crystalline oxides' values were calculated beforehand in the DFT code, with the same PAW files. A threshold shift is the vacuum step of a blank, which is the same stack with a layer of HfO₂, less this stack's.", "check_against_measurements": "This method missed its check: for six elements, differences between mean shifts were 0.32 V off, where 0.25 was allowed and predicting no change gives 0.44. That supports a large change's direction, and not its size. The other quantities are unchecked. No measured shift was compared for Ba. No measured shift was compared for Po.", "limits": "There is no silicon channel, gate metal or fixed charge, and the layer was put at the interface by hand. The potentials have no explicit long-range electrostatics. PET-MAD's energies favour large dipoles more than r²SCAN's do, so it probably exaggerates differences between layers. The slab's free faces can set its gap. The melt's height is fixed by an assumed volume for each oxide, which the added thickness mostly repeats.", "note": "This is one small glass. Its step scatters from glass to glass by 0.6 to 1.2 V, depending on the layer, so only the mean of many is a prediction. A state's shares are as the DFT code divides it among the atoms, and another division would give other shares.", "zero_of_the_shifts": "The blank only adds HfO₂ to HfO₂, which should shift nothing, yet its vacuum step lies 0.26 ± 0.05 V from that of the stack with no layer, for an unknown cause. So the zero of these shifts is unsure by about that much, and those from the blank were mostly more negative than the measured ones.", "threshold_shift_of_all_cells_V": {"mean": -1.152, "standard_error": 0.073, "cells": 127, "mean_from_the_stack_with_no_layer": -0.888}, "r2SCAN": {"vacuum_step_hafnia_less_silica_eV": 0.582, "slab_gap_eV": 2.986, "highest_filled_state_shares": {"O": 0.88, "Si": 0.0, "Hf": 0.04, "Ba": 0.0, "Po": 0.08}, "lowest_empty_state_shares": {"O": 0.51, "Si": 0.02, "Hf": 0.04, "Ba": 0.03, "Po": 0.4}, "threshold_shift_V": -2.01, "largest_force_left_eV_per_angstrom": 0.079, "dopants": {"Ba": {"effective_coordination_number": 5.78, "oxygen_bond_angstrom": 2.704, "share_of_its_oxygens_on_Si": 0.23, "share_of_its_oxygens_on_Hf": 0.73}, "Po": {"effective_coordination_number": 4.8, "oxygen_bond_angstrom": 2.173, "share_of_its_oxygens_on_Si": 0.12, "share_of_its_oxygens_on_Hf": 0.76}}, "Si_O_Si_bridges": 45, "oxygens_on_one_Si": 6, "O_O_bonds": 0}, "structure_from_the_learned_potentials": {"cell_angstrom": [10.5, 10.5, 30.0], "elements": "O Si Si Si O O O Si O O O Si Si O Si O Si Si Si O Si O O Si O O O Si Si O O O O O Si O O Si O O Si O O O O Si O O Si O O O O Si O Si O O O Si Si O O Si O O O O O O O O O O O O O O O Hf O O O Hf O O O Hf O O Hf O Hf O O O O Hf O O O Hf O O Hf O O Hf Hf Hf O O O Hf O Hf O O O O O Hf Hf Hf Hf O O O Hf Hf O O Hf O O O Hf Hf Hf O Hf O O O Ba Po O O Ba O O O Po Po O Po O Ba O Ba O O O O", "tags": "00111100000110111001000110100110001110100111110011010100111110001101111012212111111212121221211121122221122121122121221212122111122212221121222111111111111111111111", "positions_angstrom": [[3.377, 3.662, 6.072], [4.443, 4.417, 7.055], [7.21, 6.64, 9.221], [3.035, 0.176, 12.121], [7.814, 7.249, 12.4], [1.482, 7.369, 12.951], [4.053, 10.207, 8.52], [3.452, 9.07, 7.517], [10.32, 10.194, 5.885], [0.429, 7.787, 7.168], [9.6, 4.135, 7.383], [1.774, 7.783, 14.534], [4.912, 10.087, 9.906], [0.727, 4.237, 5.428], [4.871, 5.125, 12.783], [4.117, 0.496, 10.963], [1.035, 8.236, 11.617], [1.226, 7.245, 8.517], [0.24, 4.218, 8.501], [6.081, 1.543, 18.346], [5.361, 7.169, 7.0], [0.87, 9.965, 8.34], [9.397, 2.346, 5.394], [8.479, 8.315, 11.396], [0.803, 1.385, 10.089], [4.699, 8.564, 6.613], [8.213, 2.021, 11.026], [9.644, 3.925, 5.796], [10.428, 0.563, 9.015], [2.019, 9.522, 11.645], [9.058, 10.489, 9.633], [4.219, 6.012, 6.933], [7.773, 5.666, 8.027], [6.551, 6.678, 6.008], [1.37, 2.437, 11.185], [4.616, 4.136, 11.444], [9.914, 3.79, 9.814], [0.819, 9.331, 6.84], [3.92, 4.657, 13.988], [2.749, 7.837, 8.355], [1.814, 3.294, 6.274], [8.302, 7.671, 9.875], [0.071, 2.95, 12.068], [2.214, 1.594, 12.271], [8.144, 4.75, 16.64], [4.872, 6.933, 10.743], [6.019, 4.172, 6.663], [0.948, 5.666, 8.613], [7.806, 0.495, 10.536], [6.386, 0.31, 9.757], [9.992, 1.498, 7.762], [9.982, 8.644, 11.845], [1.41, 1.772, 5.864], [3.672, 4.408, 10.114], [2.364, 9.515, 6.389], [7.235, 5.285, 6.518], [1.319, 6.659, 15.66], [2.256, 3.64, 10.517], [0.968, 7.632, 10.112], [9.219, 3.335, 11.208], [7.914, 5.709, 12.962], [4.112, 3.984, 8.58], [5.928, 7.349, 8.528], [10.37, 1.303, 6.18], [6.314, 6.107, 10.478], [6.434, 5.097, 13.266], [1.483, 3.366, 7.872], [7.718, 9.78, 11.665], [4.925, 8.555, 10.517], [8.541, 4.624, 11.88], [3.671, 6.054, 10.041], [8.346, 4.826, 5.401], [6.461, 7.474, 15.405], [3.378, 5.237, 22.788], [10.376, 10.486, 22.785], [8.718, 1.453, 20.94], [6.876, 7.764, 22.598], [8.66, 6.928, 20.911], [1.918, 3.611, 20.157], [3.202, 7.61, 20.444], [1.892, 9.496, 17.528], [1.676, 1.214, 20.979], [3.834, 0.007, 13.503], [10.378, 3.763, 24.174], [2.78, 2.41, 15.834], [8.626, 2.469, 24.545], [9.201, 8.349, 16.368], [1.627, 1.1, 23.068], [6.59, 9.052, 19.505], [5.126, 7.722, 24.554], [3.378, 3.762, 24.171], [0.297, 1.291, 18.848], [5.129, 1.099, 23.068], [10.377, 9.08, 18.933], [3.579, 9.427, 19.789], [7.632, 6.776, 18.165], [3.376, 2.51, 22.585], [4.222, 2.719, 17.427], [7.998, 1.329, 15.785], [1.631, 4.909, 24.605], [3.377, 10.484, 22.782], [8.627, 6.355, 23.085], [1.626, 2.469, 24.539], [0.214, 4.309, 17.559], [0.482, 8.082, 17.106], [8.627, 10.166, 24.602], [10.378, 5.239, 22.792], [6.889, 7.122, 20.043], [10.376, 9.019, 24.181], [3.412, 2.375, 20.49], [8.78, 5.795, 14.3], [5.127, 2.468, 24.54], [10.37, 2.514, 22.587], [1.592, 10.353, 19.393], [5.128, 4.908, 24.604], [10.356, 2.53, 20.365], [10.368, 7.766, 22.599], [8.624, 7.723, 24.56], [3.013, 4.319, 17.587], [6.876, 2.512, 22.586], [5.036, 6.737, 20.803], [8.626, 1.102, 23.071], [10.496, 7.63, 20.415], [5.129, 6.351, 23.082], [6.878, 3.761, 24.173], [6.21, 2.188, 13.701], [5.033, 1.077, 20.882], [2.71, 6.838, 18.648], [5.162, 10.35, 19.072], [3.377, 9.017, 24.177], [6.879, 5.237, 22.79], [1.628, 10.164, 24.599], [8.041, 6.747, 16.088], [5.126, 10.164, 24.6], [1.624, 7.723, 24.552], [8.629, 4.91, 24.606], [8.903, 4.941, 18.54], [1.547, 5.062, 18.853], [6.877, 9.017, 24.18], [4.699, 9.431, 17.2], [1.627, 6.352, 23.082], [6.878, 10.484, 22.785], [3.375, 7.762, 22.597], [4.718, 3.481, 19.407], [4.408, 6.358, 16.604], [7.378, 3.134, 15.22], [7.152, 4.921, 19.766], [10.466, 6.604, 18.533], [6.555, 9.886, 14.474], [4.617, 6.678, 12.326], [8.519, 2.902, 18.788], [1.556, 6.361, 20.9], [3.191, 10.064, 15.963], [6.812, 2.86, 20.035], [5.586, 3.623, 16.164], [4.156, 2.31, 14.19], [1.48, 8.912, 20.832], [0.886, 4.121, 15.265], [3.359, 8.124, 14.896], [8.573, 0.294, 18.078], [10.109, 4.499, 20.1], [4.885, 1.125, 15.776], [3.298, 1.26, 18.678], [1.009, 9.079, 15.112]]}, "structure_after_r2SCAN": {"cell_angstrom": [10.5, 10.5, 30.0], "elements": "O Si Si Si O O O Si O O O Si Si O Si O Si Si Si O Si O O Si O O O Si Si O O O O O Si O O Si O O Si O O O O Si O O Si O O O O Si O Si O O O Si Si O O Si O O O O O O O O O O O O O O O Hf O O O Hf O O O Hf O O Hf O Hf O O O O Hf O O O Hf O O Hf O O Hf Hf Hf O O O Hf O Hf O O O O O Hf Hf Hf Hf O O O Hf Hf O O Hf O O O Hf Hf Hf O Hf O O O Ba Po O O Ba O O O Po Po O Po O Ba O Ba O O O O", "tags": "00111100000110111001000110100110001110100111110011010100111110001101111012212111111212121221211121122221122121122121221212122111122212221121222111111111111111111111", "positions_angstrom": [[3.377, 3.662, 6.072], [4.443, 4.417, 7.055], [7.164, 6.582, 9.235], [2.9, 0.098, 12.115], [7.714, 7.063, 12.456], [1.612, 7.112, 12.75], [4.053, 10.207, 8.52], [3.452, 9.07, 7.517], [10.32, 10.194, 5.885], [0.429, 7.787, 7.168], [9.6, 4.135, 7.383], [1.879, 7.374, 14.373], [4.86, 10.011, 9.946], [0.727, 4.237, 5.428], [4.794, 4.915, 12.783], [3.993, 0.401, 10.958], [0.998, 8.105, 11.612], [1.226, 7.245, 8.517], [0.24, 4.218, 8.501], [6.272, 0.769, 18.18], [5.361, 7.169, 7.0], [0.87, 9.965, 8.34], [9.397, 2.346, 5.394], [8.445, 8.116, 11.463], [0.805, 1.354, 10.098], [4.699, 8.564, 6.613], [8.232, 1.904, 11.01], [9.644, 3.925, 5.796], [10.428, 0.563, 9.015], [1.817, 9.502, 11.668], [9.065, 10.433, 9.618], [4.219, 6.012, 6.933], [7.773, 5.666, 8.027], [6.551, 6.678, 6.008], [1.344, 2.411, 11.199], [4.572, 4.011, 11.383], [9.921, 3.704, 9.775], [0.819, 9.331, 6.84], [3.843, 4.415, 13.948], [2.749, 7.837, 8.355], [1.814, 3.294, 6.274], [8.285, 7.539, 9.928], [0.026, 2.918, 12.053], [2.183, 1.576, 12.3], [8.219, 4.0, 16.445], [4.81, 6.839, 10.793], [6.019, 4.172, 6.663], [0.948, 5.666, 8.613], [7.814, 0.362, 10.577], [6.357, 0.187, 9.853], [9.992, 1.498, 7.762], [9.941, 8.341, 11.97], [1.41, 1.772, 5.864], [3.622, 4.361, 10.106], [2.364, 9.515, 6.389], [7.235, 5.285, 6.518], [1.507, 6.138, 15.41], [2.197, 3.611, 10.494], [0.902, 7.655, 10.063], [9.187, 3.247, 11.148], [7.821, 5.464, 12.905], [4.112, 3.984, 8.58], [5.928, 7.349, 8.528], [10.37, 1.303, 6.18], [6.232, 6.023, 10.44], [6.375, 4.775, 13.189], [1.483, 3.366, 7.872], [7.768, 9.613, 11.67], [4.84, 8.465, 10.548], [8.429, 4.545, 11.678], [3.588, 6.006, 10.075], [8.346, 4.826, 5.401], [6.543, 6.832, 15.349], [3.507, 4.369, 22.576], [10.506, 9.618, 22.573], [8.813, 0.649, 20.704], [7.006, 6.896, 22.386], [8.817, 6.081, 20.713], [2.047, 2.767, 19.894], [3.34, 6.822, 20.256], [2.082, 8.684, 17.371], [1.823, 0.394, 20.772], [3.698, -0.202, 13.46], [10.507, 2.895, 23.962], [3.057, 1.723, 15.683], [8.755, 1.602, 24.333], [9.269, 7.688, 16.254], [1.756, 0.232, 22.856], [6.701, 8.215, 19.34], [5.256, 6.854, 24.342], [3.507, 2.894, 23.959], [0.47, 0.502, 18.647], [5.258, 0.231, 22.856], [10.51, 8.316, 18.782], [3.727, 8.641, 19.592], [7.749, 5.975, 18.048], [3.505, 1.643, 22.372], [4.447, 2.036, 17.325], [8.346, 0.829, 15.665], [1.76, 4.042, 24.393], [3.506, 9.616, 22.57], [8.756, 5.487, 22.873], [1.756, 1.601, 24.327], [0.376, 3.586, 17.315], [0.589, 7.384, 16.945], [8.757, 9.298, 24.39], [10.507, 4.371, 22.58], [7.008, 6.288, 19.935], [10.506, 8.151, 23.968], [3.55, 1.57, 20.299], [8.782, 5.353, 14.164], [5.257, 1.6, 24.328], [10.499, 1.647, 22.375], [1.734, 9.525, 19.221], [5.257, 4.04, 24.392], [10.523, 1.746, 20.146], [10.498, 6.898, 22.387], [8.754, 6.855, 24.348], [3.224, 3.632, 17.403], [7.005, 1.644, 22.373], [5.141, 5.878, 20.605], [8.756, 0.234, 22.858], [10.634, 6.813, 20.229], [5.259, 5.483, 22.87], [7.008, 2.894, 23.961], [6.551, 1.38, 13.518], [5.195, 0.28, 20.672], [2.795, 6.104, 18.453], [5.33, 9.556, 18.897], [3.507, 8.15, 23.965], [7.009, 4.37, 22.578], [1.758, 9.297, 24.387], [8.104, 6.086, 16.035], [5.256, 9.296, 24.388], [1.754, 6.855, 24.34], [8.758, 4.043, 24.394], [9.037, 4.146, 18.371], [1.687, 4.296, 18.656], [7.007, 8.149, 23.968], [4.855, 8.77, 17.006], [1.757, 5.484, 22.87], [7.008, 9.616, 22.573], [3.504, 6.894, 22.385], [4.859, 2.695, 19.273], [4.39, 5.827, 16.38], [7.703, 2.52, 14.94], [7.335, 4.096, 19.651], [10.585, 5.85, 18.311], [6.848, 9.273, 14.542], [4.624, 6.503, 12.362], [8.731, 2.126, 18.658], [1.699, 5.537, 20.682], [3.321, 9.554, 15.883], [7.022, 2.005, 19.936], [5.746, 2.904, 15.767], [4.569, 1.792, 14.173], [1.631, 8.089, 20.662], [1.3, 3.494, 15.075], [3.458, 7.759, 14.705], [8.746, -0.432, 17.91], [10.306, 3.736, 19.883], [5.133, 0.406, 15.614], [3.473, 0.511, 18.418], [1.036, 8.584, 15.003]]}, "run_times": ["melt and quench of 2 cells with the learned potential PET-MAD, 64 runs (164 atoms): 2,503 to 6,316 s each on 4 vCPUs (AMD EPYC, Intel Xeon).", "r²SCAN relaxation, 127 runs (164 atoms): 469 to 2,619 s each on 16 vCPUs (AMD EPYC, Intel Xeon).", "HSE06 single point, 4 runs (164 atoms): 750 to 1,124 s each on 16 vCPUs (AMD EPYC, Intel Xeon)."]}